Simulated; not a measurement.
{"formula": "RaUSi2O8", "space_group": "Cmcm", "property": "spin–orbit splittings at the band edges", "method": {"name": "r²SCAN with spin–orbit coupling", "program": "dft", "known_error": "In our tests on 11 semiconductors with no atom heavier than tellurium, r²SCAN's split-off energies were typically 5% under the measured ones (in Carrier and Wei, arXiv:cond-mat/0403409), while its gaps are usually too narrow, and its spin splittings have had only one test against measurement (Sakano et al., arXiv:1205.3005)."}, "notes": ["The bands, and so the gap, were made self-consistent with spin–orbit coupling, with no atom moved.", "The crystal has an inversion, which with time reversal keeps every level twofold, so no band's spins are split.", "Coordinates of k are in the reciprocal axes of the conventional cell.", "The remaining notes are on the crystal's structure and ground state.", "Nearly all the compounds of Ra from which the hull is built are copies of like elements' compounds, so a missing competing phase is likelier than usual.", "Where empty 5f levels set the gap, that in r²SCAN can be far narrower than a hybrid functional's, and we haven't tested it against measurement.", "With spin–orbit coupling a gap in r²SCAN is usually too narrow, so it needn't be nearer the real one than the gap without."], "structure": {"cell": {"a": 5.742, "b": 16.644, "c": 7.647}, "sites": [["Ra", "4c", 0, 0.2877, 0.25], ["U", "4c", 0, 0.6201, 0.25], ["Si", "8f", 0, 0.0945, 0.5403], ["O", "4a", 0, 0, 0], ["O", "4c", 0, 0.5117, 0.25], ["O", "4c", 0, 0.7303, 0.25], ["O", "4c", 0, 0.8931, 0.25], ["O", "16h", 0.229, 0.1382, 0.0385]], "relaxed_in": "r²SCAN", "starting_structure": "a guess, made by putting other elements into another crystal's structure, with its cell estimated from like compounds, by learned potentials and a fit to DFT's volumes"}, "values": {"r²SCAN_gap_without_the_coupling_eV": 2.74, "r²SCAN_gap_with_the_coupling_eV": 2.49, "valence_top_at": "zone-boundary point k = (0.5, 0.5, 0)", "conduction_bottom_at": "Γ", "valence_spin_splitting_meV": 0, "valence_spin_splitting_coefficient_α_eV_Å": 0, "conduction_spin_splitting_meV": 0, "conduction_spin_splitting_coefficient_α_eV_Å": 0}, "ground_state": {"method": "r²SCAN", "program": "dft", "energy_above_hull_meV_per_atom": 0, "magnetic_order": "none"}, "notes_on_the_results": {"notes": ["Without the coupling, the valence edge at the zone-boundary point k = (0.5, 0.5, 0) has three levels within 211 meV. With it, the second pair of levels there lies 141 meV lower than the first, and the third 297 meV lower. The closest fit to one threefold level has a split-off energy of 175 meV. That doesn't count as a value, since without the coupling another level lies only 115 meV beyond them, and may be among those pairs.", "Without the coupling, the conduction edge isn't a threefold level that lies clear of the other bands, so it gets no split-off energy."]}, "run_times": {"this_property": ["r²SCAN+SOC single point with band energies (24 atoms, 24 k-points, with a search for the band edges over many further k-points): 10 min on 16 vCPUs (Intel Xeon)."]}}